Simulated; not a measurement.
{"reaction": "InH2(iPr) → InH + C3H8", "what": "Reductive elimination of H–iPr from dihydrido(isopropyl)indium, in the gas", "ligands": {"iPr": "isopropyl"}, "about": "Each species is calculated as one uncharged molecule in vacuum, in its lowest form found, whatever its form in a real solid, liquid or vapour. Molecules are chosen to fill series, and some have never been made.", "series": ["Reductive elimination of H–iPr from MH2(iPr), in the gas", "Reductive elimination of H–X from InH2X, in the gas"], "method": {"program": "The DFT code, in Gaussian basis sets, with all electrons and scalar relativity (X2C).", "structures": "Shapes, conformers and spins were searched with the learned potential OrbMol-v2. The lowest few of each spin were then relaxed in PBE0-D3(BJ), which also gave the harmonic vibrations. That used x2c-TZVPPall on C and H, and the energies' basis on other atoms.", "energies": "Single points on those structures, each with a search for lower electronic states, in x2c-TZVPPall (quadruple zeta from K on) with added diffuse functions, and with no counterpoise correction. Open shells are unrestricted, and so is a singlet where that lowers it. Each species has the spin that is lowest in ωB97M-V, which is the main method. ωB97M(2) is a double hybrid.", "CCSD(T)": "On restricted Hartree–Fock orbitals, in x2c-TZVPPall, plus MP2's change on going to x2c-QZVPPall with added diffuse functions. Hf to Hg instead have cc-pwCVTZ-PP and cc-pwCVQZ-PP, with core potentials. The valence is correlated, with any shells just under it, and the rest is frozen. It isn't extrapolated to a complete basis.", "thermal_terms": "An ideal gas at 1 bar, of rigid rotors with PBE0-D3(BJ)'s unscaled harmonic vibrations. The entropy of modes under about 100 cm⁻¹ is damped by Grimme's formula. Only one conformer counts, so entropies and free energies of floppy molecules are rough. All the methods share these terms, and the spin–orbit shift.", "charges_and_bond_orders": "Intrinsic charges and spin populations come from the DFT code's own form of intrinsic atomic orbitals, and bond orders are Wiberg–Mayer indices in similar orbitals.", "spin_orbit_coupling": "Its shift is that of self-consistent two-component PBE0, in a triple-zeta basis with spin–orbit core potentials on heavy atoms. A light degenerate radical has its first-order lowering instead, and a free F, Cl or Br atom has its hydride's shift plus that lowering (an atom's from the DFT code's built-in PBE atom)."}, "check_against_measurements": "This reaction counts as unchecked, as the check had too few cases like it. On 16 measured enthalpies of reductive elimination (of H2, CH4, SiH4 or a halogen, mostly from groups 13 and 14), ωB97M-V is off by a mean of 11 kJ/mol (3.7%), and passes the marks that were set beforehand.", "check_of_the_search": "Of 139 random reactions that were searched again, with 2.5 times the effort and other random starts, 0 of 263 species and 2 of 32 saddles came out over 4 kJ/mol lower. The largest fall in a barrier was 41 kJ/mol (13%). The reaction enthalpies moved by a mean of 0.1 kJ/mol (0.04%). That leaves out 1 whose repeat hadn't ended.", "doubts": ["Some of these results are doubtful; see the notes after them."], "products_less_reactants": {"enthalpy_at_298_K_kJ_per_mol": {"ωB97M-V": -32.9, "PBE0-D3(BJ)": -34.3, "r²SCAN-D4": -29.7, "ωB97M(2)": -36.5, "CCSD(T)": -45.1}, "agreement": "The 5 values agree on its sign. They span 15 kJ/mol, or 47% of ωB97M-V's.", "its_parts_kJ_per_mol": {"ωB97M-V electronic energy": -42.2, "spin–orbit shift": 0.3, "PBE0-D3(BJ) zero-point energy": 8.2, "heating to 298 K": 0.8}, "PBE0-D3(BJ)_entropy_at_298_K_J_per_mol_K": 119, "ωB97M-V_Gibbs_energy_at_1_bar_kJ_per_mol": {"298 K": -68, "500 K": -93, "700 K": -116}, "D3(BJ)_dispersion's_part_of_PBE0's_value_kJ_per_mol": 7.9}, "barrier": {"path": "One step, in the reactant's spin, in which a hydrogen moves from the centre to the ligand, which leaves. No other mechanism was searched, and one may be faster.", "search": "It's the lowest found in 80 tries with the learned potential OrbMol-v2, refined in ωB97M-V. It was followed downhill to both sides in ωB97M-V too.", "check_against_measurements": "This reaction counts as unchecked, as the check had too few cases like it. A check on 9 measured activation energies (of β-hydride elimination from alkyls of B, Al and Ga, and of the decay of SiH4, Si2H6 and GeH4) missed its marks, as only 5 gave a saddle in PBE0. With ωB97M-V added for such saddles, 9 of the same cases give one, and ωB97M-V is off by a mean of 10 kJ/mol (6.3%), and most on Si2H6, whose saddle lies under its products. Its changes between like molecules are 83% off, and too few are clear for a verdict.", "notes": ["PBE0-D3(BJ) gave no saddle here that could be followed down to both sides, so for this barrier the structures and vibrations of the saddle and the reactants are ωB97M-V's."], "from_the_separate_reactants_to_the_saddle_without_tunnelling": {"enthalpy_at_298_K_kJ_per_mol": {"ωB97M-V": 235.3, "PBE0-D3(BJ)": 212.4, "r²SCAN-D4": 199.1, "ωB97M(2)": 230.6, "CCSD(T)": 212.3}, "agreement": "The 5 values agree on its sign. They span 36 kJ/mol, or 15% of ωB97M-V's.", "its_parts_kJ_per_mol": {"ωB97M-V electronic energy": 238.5, "spin–orbit shift": -0.2, "ωB97M-V zero-point energy": -2.5, "heating to 298 K": -0.4}, "ωB97M-V_entropy_at_298_K_J_per_mol_K": -1, "ωB97M-V_Gibbs_energy_at_1_bar_kJ_per_mol": {"298 K": 236, "500 K": 236, "700 K": 237}, "D3(BJ)_dispersion's_part_of_PBE0's_value_kJ_per_mol": -0.5}, "saddle_in_ωB97M-V_with_PBE0's_charges_and_orders": {"imaginary_wavenumber_cm⁻¹": 1254, "breaking": [{"bond": "In–H", "length_Å": 1.669, "order": 0.78}, {"bond": "In–C", "length_Å": 2.521, "order": 0.73}], "forming": [{"bond": "C–H", "length_Å": 1.872, "order": 0.15}], "moving_hydrogen's_intrinsic_charge_e": 0.01, "centre's_intrinsic_charge_e": 0.33, "atoms_Å": "In 0.000 0.000 0.000; H -1.684 -0.152 -0.084; H 1.394 0.255 -0.882; C 0.977 1.720 -2.789; C 0.397 0.360 -2.463; C 1.144 -0.797 -3.092; H 0.927 1.934 -3.863; H 2.028 1.790 -2.497; H 0.446 2.528 -2.279; H -0.659 0.322 -2.731; H 2.199 -0.797 -2.804; H 1.109 -0.755 -4.186; H 0.730 -1.765 -2.799"}}, "rates": {"method": "Transition-state theory for this one path, with no tunnelling or recrossing. It's capped where the step or its reverse would outrun the collisions of hard spheres 5 Å across. It's the forward rate alone, in the high-pressure limit, so a small molecule at a reactor's pressure can be far slower, and a surface far faster. The rates aren't checked against measurements, and an error of 10 kJ/mol changes one 8-fold at 300 °C. The methods share their entropies, whose error can be tenfold too, and isn't in the spread.", "200 °C": {"log10_of_the_rate_per_s": {"ωB97M-V": -13.0, "PBE0-D3(BJ)": -10.5, "r²SCAN-D4": -9.0, "ωB97M(2)": -12.5, "CCSD(T)": -10.5}, "spread_across_methods_in_powers_of_ten": 4.0, "in_ωB97M-V": {"set_by": "the saddle", "ΔH_kJ_per_mol": 234, "log10_of_the_prefactor_of_exp(−ΔH/RT)_per_s": 12.8}}, "300 °C": {"log10_of_the_rate_per_s": {"ωB97M-V": -8.4, "PBE0-D3(BJ)": -6.3, "r²SCAN-D4": -5.1, "ωB97M(2)": -8.0, "CCSD(T)": -6.3}, "spread_across_methods_in_powers_of_ten": 3.3, "in_ωB97M-V": {"set_by": "the saddle", "ΔH_kJ_per_mol": 234, "log10_of_the_prefactor_of_exp(−ΔH/RT)_per_s": 12.9}}, "400 °C": {"log10_of_the_rate_per_s": {"ωB97M-V": -5.2, "PBE0-D3(BJ)": -3.4, "r²SCAN-D4": -2.4, "ωB97M(2)": -4.8, "CCSD(T)": -3.4}, "spread_across_methods_in_powers_of_ten": 2.8, "in_ωB97M-V": {"set_by": "the saddle", "ΔH_kJ_per_mol": 233, "log10_of_the_prefactor_of_exp(−ΔH/RT)_per_s": 12.9}}}, "species": [{"species": "InH2(iPr)", "name": "dihydrido(isopropyl)indium", "formula": "C3H9In", "spin": "singlet", "starts_relaxed": {"by the learned potential": 24, "by DFT, until clearly higher": 2}, "in_PBE0-D3(BJ)": {"bonds_to_the_centre": [{"ligand": "H", "count": 2, "distances_Å": {"In–H": 1.736}, "bond_order": 0.92, "relaxed_force_constant_N_per_m": 179, "ligand's_intrinsic_charge_e": -0.19}, {"ligand": "iPr", "count": 1, "distances_Å": {"In–C": 2.181}, "bond_order": 0.84, "relaxed_force_constant_N_per_m": 174, "ligand's_intrinsic_charge_e": -0.28}], "angles_degrees": {"C–In–H": [120, 121], "H–In–H": [119]}, "centre's_charge_e": {"intrinsic": 0.65, "Bader": 1.12}, "dipole_moment_D": 0.84, "highest_filled_level_eV": -6.78, "orbital_gap_eV": 5.17, "zero_point_energy_kJ_per_mol": 272.1, "entropy_at_298_K_J_per_mol_K": 357, "strongest_harmonic_infrared_bands_[cm⁻¹,km/mol]": [[525, 106], [599, 215], [1771, 547], [3010, 133], [3074, 63]], "atoms_Å": "In 0.000 0.000 0.000; H -0.861 -1.437 0.458; H 0.835 0.911 1.218; C 1.102 1.670 -2.373; C 0.020 0.639 -2.085; C 0.105 -0.547 -3.038; H 1.050 2.016 -3.413; H 2.104 1.253 -2.230; H 1.023 2.548 -1.729; H -0.958 1.116 -2.223; H 1.055 -1.081 -2.936; H 0.041 -0.216 -4.082; H -0.695 -1.272 -2.873"}}, {"species": "InH", "name": "indium monohydride", "formula": "HIn", "spin": "singlet", "spins_tried": ["singlet", "triplet"], "starts_relaxed": {"by the learned potential": 14, "by DFT, until clearly higher": 2}, "in_PBE0-D3(BJ)": {"bonds_to_the_centre": [{"ligand": "H", "count": 1, "distances_Å": {"In–H": 1.851}, "bond_order": 0.94, "relaxed_force_constant_N_per_m": 124, "ligand's_intrinsic_charge_e": -0.24}], "centre's_charge_e": {"intrinsic": 0.24, "Bader": 0.5}, "dipole_moment_D": 0.8, "highest_filled_level_eV": -5.7, "orbital_gap_eV": 3.95, "zero_point_energy_kJ_per_mol": 8.7, "entropy_at_298_K_J_per_mol_K": 208, "strongest_harmonic_infrared_bands_[cm⁻¹,km/mol]": [[1454, 933]], "atoms_Å": "In 0.000 0.000 0.000; H -0.971 0.899 1.295"}}, {"species": "C3H8", "name": "propane", "formula": "C3H8", "smiles": "CCC", "spin": "singlet"}], "notes_on_the_results": {"doubts": ["In ωB97M-V, the saddle keeps 1 stray imaginary mode, of up to 78i cm⁻¹, which pushing the atoms that way didn't remove."]}, "run_times": ["search over shapes, conformers and spins, with the learned potential OrbMol-v2, 3 runs (2 to 13 atoms): 8 to 57 s each on 4 vCPUs (AMD EPYC).", "PBE0-D3(BJ) relaxations and vibrations, in the DFT code, 3 runs (2 to 13 atoms): 12 to 182 s each on 4 vCPUs (AMD EPYC, Intel Xeon).", "single points in four functionals, with PBE0's charges and bond orders, in the DFT code, 5 runs (2 to 13 atoms): 29 to 499 s each on 4 vCPUs (AMD EPYC, Intel Xeon).", "PBE0 single points without and with spin–orbit coupling, in the DFT code, 5 runs (2 to 13 atoms): 4 to 29 s each on 4 vCPUs (AMD EPYC, Intel Xeon).", "CCSD(T) in a triple-zeta basis, and MP2 in a quadruple-zeta one, in the DFT code, 3 runs (13 atoms): 32 to 95 s each on 16 vCPUs (AMD EPYC, Intel Xeon).", "CCSD(T) in a triple-zeta basis, and MP2 in a quadruple-zeta one, in the DFT code (2 atoms): 6 s on 4 vCPUs (AMD EPYC).", "CCSD(T) in a triple-zeta basis, and MP2 in a quadruple-zeta one, in the DFT code (11 atoms): 12 s on 8 vCPUs (AMD EPYC).", "search for the saddle point, with the learned potential OrbMol-v2, 2 runs (13 atoms): 286 to 377 s each on 4 vCPUs (AMD EPYC).", "PBE0-D3(BJ) saddle search and vibrations, in the DFT code (13 atoms): 811 s on 4 vCPUs (Intel Xeon).", "ωB97M-V saddle search, relaxations and vibrations, in the DFT code (13 atoms): 940 s on 8 vCPUs (Intel Xeon)."]}